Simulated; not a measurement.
{"formula": "Ca8Ag2Si", "space_group": "Cm", "property": "relaxed structure and formation energy", "method": {"name": "r²SCAN", "program": "dft", "known_error": "On alloys and other crystals with few anions or none in our tests, it missed measured formation enthalpies by 0.05 eV per atom and volumes by 1.5% on average. Its competing phases and elements may have used any of our builds. Put on one zero, their energies agreed within 0.13 meV per atom in nine of ten, but about one magnetic run in fifty ended in another state."}, "notes": ["A learned potential took the relaxation's first steps, and DFT finished it. No distortion of lower symmetry was looked for, except any that an order of spins or orbitals brings, so the crystal may be unstable against one.", "The hull is built from a list of measured and predicted phases of these elements, in the same method. Most of those were relaxed by a learned potential and then loosely by DFT, which in a few left the potential's cell as it was.", "In our tests the cohesive energies of 22 transition metals missed by 0.4 eV per atom on average, and a compound carries its elements' errors in proportion.", "The states at the Fermi level are averaged over about 0.1 eV.", "A label such as Ca1 counts that element's sites, in the structure's order.", "The formation energy is relative to fcc Ca, fcc Ag and diamond Si.", "Our list of phases has no other structure of this formula, so none was compared."], "caution": "Some of these results are doubtful; see the notes after them.", "values": {"formation_energy_eV_per_atom": -0.178, "energy_above_hull_meV_per_atom": 100, "cohesive_energy_eV_per_atom": 2.64, "band_gap_eV": 0.0, "states_at_fermi_level_per_eV_per_atom": 0.63, "unenhanced_sommerfeld_coefficient_mJ_per_K2_per_mol_of_atoms": 1.49, "density_g_per_cm3": 2.53, "volume_Å3_per_atom": 33.74, "magnetic_order": "ferromagnetic", "kind_of_order_is_decided_in_this_method": true, "net_moment_μB_per_formula_unit": 0.42, "dimensions_of_bonding": 3, "is_polar": true, "nearest_neighbours_Å": {"Ca–Ag": 2.99, "Ca–Si": 3.05}, "neighbours": {"Ca1, Ca2 and Ca5": "1 Si at 3.06 to 3.18 Å, 2 Ag at 3.06 to 3.42 Å and 9 Ca at 3.52 to 4.11 Å", "Ca3": "1 Si at 3.07 Å, 3 Ag (1 at 3.43, 1 at 3.97 and 1 at 4.00 Å) and 8 Ca at 3.68 to 4.02 Å", "Ca4": "2 Ag at 2.99 and 3.00 Å, 1 Si at 3.05 Å and 9 Ca at 3.44 to 4.11 Å", "Ag": "9 Ca (7 at 2.99 to 3.43 and 2 at 3.97 to 4.00 Å)", "Si": "8 Ca at 3.05 to 3.18 Å [square antiprism]"}, "lowest_mixture_of_other_formulas": [{"formula": "Ca3Ag", "space_group": "Pnma", "share_of_atoms": 0.727, "formation_energy_eV_per_atom": -0.178, "structure_is_by_analogy": true}, {"formula": "Ca2Si", "space_group": "Pnma", "share_of_atoms": 0.273, "formation_energy_eV_per_atom": -0.544, "structure_is_from": "the Materials Project"}], "energy_above_that_mixture_meV_per_atom": 100}, "structure": {"cell": {"a": 8.853, "b": 13.621, "c": 6.659, "beta": 112.43}, "sites": [["Ca", "2a", 0, 0, 0], ["Ca", "2a", 0.3043, 0, 0.6296], ["Ca", "4b", 0.1347, 0.3028, 0.788], ["Ca", "4b", 0.3637, 0.3738, 0.3961], ["Ca", "4b", 0.4339, 0.1318, 0.1737], ["Ag", "4b", 0.1751, 0.1876, 0.3532], ["Si", "2a", 0.6465, 0, 0.0173]], "relaxed_in": "r²SCAN", "before_relaxation": {"source": "a calculated one from the Alexandria database", "space_group": "Cm", "cell": {"a": 8.882, "b": 13.802, "c": 6.543, "beta": 112.76}, "sites": [["Ca", "2a", 0, 0, 0], ["Ca", "2a", 0.3057, 0, 0.628], ["Ca", "4b", 0.1397, 0.3012, 0.7976], ["Ca", "4b", 0.3656, 0.3744, 0.4036], ["Ca", "4b", 0.4363, 0.1302, 0.1781], ["Ag", "4b", 0.1714, 0.1887, 0.3441], ["Si", "2a", 0.6476, 0, 0.0151]]}}, "notes_on_the_results": {"notes": ["DFT often gives a metal weak moments that the real one lacks, so this one's may not be real."]}, "run_times": {"relaxation_and_ground_state": ["The learned potential PET-MAD, first guess at the structure, which DFT may not use (11 atoms): 14 s on 4 vCPUs (AMD EPYC).", "r²SCAN single point, 2 runs (11 atoms): 31 s (96 k-points, light settings) and 2.2 min (24 k-points, spin-polarised) on 4 vCPUs (Intel Xeon).", "r²SCAN single point, 13 runs (11 atoms): from 20 s (96 k-points, spin-polarised, light settings) to 2.1 min (240 k-points, spin-polarised) on 16 vCPUs, summing to 9.6 min.", "r²SCAN relaxation, 2 runs (11 atoms, 105 k-points): 15 s (5 steps) and 2.1 min (spin-polarised, 6 steps) on 16 vCPUs.", "r²SCAN single point with band energies (11 atoms, 240 k-points, bands at 188 k-points, spin-polarised): 95 s on 16 vCPUs (AMD EPYC).", "Together these used 3.8 vCPU-hours."]}}